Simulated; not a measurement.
{"subject": "Segregation of P in place of Si to the coincidence interface of Pnma NiSi(010) with two sheets of graphene", "series": ["Guests in place of Si at the coincidence interface of Pnma NiSi(010) with two sheets of graphene, in which the guest changes", "P in place of Si at the interfaces of NiSi (MnP type), in which the other material or the faces that meet changes"], "method": "Plane-wave PAW r²SCAN+rVV10, at a cutoff of 480 eV, with no spin–orbit coupling, zero-point energy or entropy. The periodic cell has 214 sites and one guest for every 1.13 nm² of the interface, 7.5 Å from its images. Its size is fixed, and its second interface, whose atoms are held, is 15.1 Å away across the NiSi. The learned potential PET-MAD proposed forms at the interface from 100 starts. r²SCAN+rVV10 relaxed 8 of those forms, mostly the likeliest to be lowest. The perfect crystal, in a cell of 96 sites, was searched likewise. Throughout, the perfect crystal included, the guest replaces one Si atom. It may prefer another sort of site, which isn't compared here. A guest beside a vacancy wasn't tried, and a large one may lie lower there. Nor was it tried on the sites of the C or inside that, where it may lie lower. Relaxations ran to 0.015 eV/Å, looser than the program's default, on 3 k-points with a Gaussian smearing of 0.25 eV. Each energy is a single point on 24 k-points, at a smearing of 0.15 eV, with a search for lower electronic states, extrapolated to no smearing. In those the program solves a few k-points and interpolates to the rest, which isn't its default, and the search's trials take a coarser mesh. The other cells' meshes are about as dense. The other methods are such single points on r²SCAN+rVV10's lowest structures, scaled to their own volume of NiSi: rev-vdW-DF2 (390 eV, lengths × 1.009) and RPBE+D4 (390 eV, lengths × 0.9953). Neighbours are an element's atoms up to 1.25 times as far as its nearest. A segregation energy is a form's energy less that of the guest's lowest form in the perfect crystal, so a negative one means that the interface binds it. Whether the guest would dissolve or precipitate isn't tested.", "known_errors": "In our tests on 6 cases at interfaces, twice the area moved the lowest segregation energy by 0.04 eV on average (8% of the mean size, and at most 0.11 eV), and the change in the work of separation by 0.07 eV on average (8% of the mean size, and at most 0.18 eV). Harder searches on other potentials found a form over 0.05 eV lower, in the bulk or at the interface, in none of 20 random cases, and on the faces in 4 of 20. None of those tests had a compound wire or SiO2. ", "lab_check": "Too few measurements could be compared to pass or fail our segregation energies at interfaces. Against the only one, a loosely measured enthalpy at Al's interface with Al₂O₃, r²SCAN bound the guest too weakly, by 57% of the measured size.", "clean_interface": {"method": "r²SCAN+rVV10", "surface_cells_of_wire_and_partner": [4, 21], "angle_between_their_shortest_lattice_vectors_deg": 12.6, "wire_strain_percent": 0, "partner_principal_strains_percent": [2.4, 1.0], "wire_thickness_A": 15.1, "partner_thickness_A": 6.9, "wire_atoms_in_a_full_layer": 16, "wire_atoms_added_at_the_interface": 2, "wires_outer_layers": [{"atoms": 18, "spacing_from_the_partners_first_layer_A": 3.51}], "pairs_across_the_interface": {"Ni-C": {"shortest_A": 3.1}, "Si-C": {"shortest_A": 3.19}}, "work_of_separation_J_m2": 0.41, "parted_face": "The faces keep the interface's own arrangement or number of atoms, so they aren't both perfect.", "work_of_adhesion_against_a_perfect_face_J_m2": 0.42, "work_of_parting_one_layer_within_the_wire_J_m2": 3.27, "found_by": "learned potentials' searches over translations and the number of the wire's formula units, with the lowest forms relaxed in r²SCAN+rVV10. The orientation and termination were chosen, and the interface was kept sharp."}, "in_the_perfect_crystal": [{"form": "in place of Si", "r²SCAN+rVV10": {"site_without_the_guest": {"neighbours": "6 Ni at a mean 2.33 Å and 4 Si at a mean 2.90 Å", "Voronoi_volume_A3": 12.3}, "guest_to_neighbours_A": {"Ni": [2.2, 2.27, 2.27, 2.31, 2.36, 2.36], "Si": [2.66, 2.66, 3.18, 3.22, 3.31, 3.31]}, "guest_Voronoi_volume_A3": 11.9, "largest_move_of_the_host_A": 0.07, "guest_Bader_charge_e": -0.34}}], "at_the_interface": [{"form": "in place of Si, 1.8 Å from the plane (the roomiest site)", "such_places_per_nm2": 0.88, "r²SCAN+rVV10": {"site_without_the_guest": {"neighbours": "4 Ni at a mean 2.30 Å and 1 Si at a mean 2.54 Å", "Voronoi_volume_A3": 18.9}, "guest_to_neighbours_A": {"Ni": [2.17, 2.27, 2.3, 2.45], "Si": [2.53]}, "guest_Voronoi_volume_A3": 19.0, "largest_move_of_the_host_A": 0.11, "guest_Bader_charge_e": -0.37, "segregation_energy_eV": -0.74}}, {"form": "in place of Si, 1.8 Å from the plane", "such_places_per_nm2": 0.88, "r²SCAN+rVV10": {"site_without_the_guest": {"neighbours": "4 Ni at a mean 2.29 Å and 1 Si at a mean 2.59 Å", "Voronoi_volume_A3": 18.7}, "guest_to_neighbours_A": {"Ni": [2.21, 2.22, 2.35, 2.41], "Si": [2.63]}, "guest_Voronoi_volume_A3": 18.8, "largest_move_of_the_host_A": 0.07, "guest_Bader_charge_e": -0.31, "segregation_energy_eV": -0.71}}, {"form": "in place of Si, 1.8 Å from the plane", "such_places_per_nm2": 0.88, "r²SCAN+rVV10": {"site_without_the_guest": {"neighbours": "5 Ni at a mean 2.29 Å and 2 Si at a mean 2.83 Å", "Voronoi_volume_A3": 15.6}, "guest_to_neighbours_A": {"Ni": [2.12, 2.17, 2.17, 2.36, 2.57], "Si": [2.54]}, "guest_Voronoi_volume_A3": 15.5, "largest_move_of_the_host_A": 0.08, "guest_Bader_charge_e": -0.39, "segregation_energy_eV": -0.66}}, {"form": "in place of Si, 1.8 Å from the plane", "such_places_per_nm2": 0.88, "r²SCAN+rVV10": {"site_without_the_guest": {"neighbours": "4 Ni at a mean 2.33 Å and 2 Si at a mean 2.53 Å", "Voronoi_volume_A3": 17.3}, "guest_to_neighbours_A": {"Ni": [2.2, 2.22, 2.37, 2.43], "Si": [2.45, 2.62]}, "guest_Voronoi_volume_A3": 17.2, "largest_move_of_the_host_A": 0.1, "guest_Bader_charge_e": -0.48, "segregation_energy_eV": -0.54}}, {"form": "in place of Si, 1.8 Å from the plane", "such_places_per_nm2": 0.88, "r²SCAN+rVV10": {"site_without_the_guest": {"neighbours": "5 Ni at a mean 2.32 Å and 4 Si at a mean 3.02 Å", "Voronoi_volume_A3": 16.0}, "guest_to_neighbours_A": {"Ni": [2.17, 2.19, 2.21, 2.37, 2.55], "Si": [2.77, 3.13, 3.15, 3.31]}, "guest_Voronoi_volume_A3": 16.0, "largest_move_of_the_host_A": 0.13, "guest_Bader_charge_e": -0.35, "segregation_energy_eV": -0.51}}, {"form": "in place of Si, 1.4 Å from the plane", "such_places_per_nm2": 0.88, "r²SCAN+rVV10": {"site_without_the_guest": {"neighbours": "3 Ni at a mean 2.36 Å, 4 Si at a mean 2.60 Å and 7 C at a mean 3.63 Å", "Voronoi_volume_A3": 16.3}, "guest_to_neighbours_A": {"Ni": [2.28, 2.35, 2.44], "Si": [2.33, 2.42, 2.71]}, "guest_Voronoi_volume_A3": 16.3, "largest_move_of_the_host_A": 0.17, "guest_Bader_charge_e": -0.79, "segregation_energy_eV": -0.51}}, {"form": "in place of Si, 3.5 Å from the plane (the tightest site)", "such_places_per_nm2": 0.88, "r²SCAN+rVV10": {"site_without_the_guest": {"neighbours": "7 Ni at a mean 2.32 Å and 5 Si at a mean 3.02 Å", "Voronoi_volume_A3": 11.5}, "guest_to_neighbours_A": {"Ni": [2.2, 2.2, 2.26, 2.28, 2.28, 2.29, 2.36], "Si": [2.64, 3.01, 3.21, 3.27, 3.28, 3.28]}, "guest_Voronoi_volume_A3": 11.0, "largest_move_of_the_host_A": 0.15, "guest_Bader_charge_e": -0.29, "segregation_energy_eV": -0.08}}], "lowest_form": {"segregation_energy_eV": {"r²SCAN+rVV10": -0.74, "rev-vdW-DF2": -0.65, "RPBE+D4": -0.68}, "agreement": "The methods agree on the sign. In r²SCAN+rVV10, rev-vdW-DF2 and RPBE+D4 the interface binds the guest. They span 0.09 eV, or 12% of the largest."}, "cohesion": {"method": "The cell is parted between its two materials by 13 Å of vacuum, with a dipole correction, and relaxed. The change in the work of separation is the guest's energy on the faces less that in its lowest form at the interface (Rice and Wang's measure), so a positive one strengthens it and a negative one embrittles it. This is ideal brittle parting, with no plasticity, and it matters only as far as the guest gathers there. r²SCAN+rVV10 relaxed 7 of the potential's forms on the faces. The two materials stay joined at the cell's second interface.", "lab_check": "This sort missed its lab check, of the sign of a guest's effect on adhesion. With the guest in the lowest form that counted on either face, r²SCAN (in some cases r²SCAN+rVV10) had the right sign in 12 of 13 cases where it lowers a measured adhesion, and in 6 of 11 where it raises one (3 of 11 before we found values on oxides' faces unsound, and stopped counting them). With the guest kept on the wire's face those were 9 of 13 and 9 of 11. Most of the measurements are loose, and a bare face can be far more reactive than a real one.", "with_the_guest_on_the_face_of_the_wire": {"form": "in place of Si, 0.4 Å beneath the outermost plane of the face of NiSi, though open to the vacuum", "r²SCAN+rVV10": {"site_without_the_guest": {"neighbours": "4 Ni at a mean 2.30 Å and 1 Si at a mean 2.54 Å"}, "guest_to_neighbours_A": {"Ni": [2.17, 2.27, 2.3, 2.45], "Si": [2.54]}, "largest_move_of_the_host_A": 0.11, "guest_Bader_charge_e": -0.37, "change_in_work_function_eV": 0.03, "segregation_energy_eV": -0.71}, "change_in_work_of_separation_eV_per_guest": {"r²SCAN+rVV10": 0.02, "rev-vdW-DF2": 0.01, "RPBE+D4": 0.03}, "at_this_coverage": {"r²SCAN+rVV10": {"J_m2": 0.0, "percent_of_the_clean_work": 0.7}}, "agreement": "In r²SCAN+rVV10, rev-vdW-DF2 and RPBE+D4 the value is within 0.05 eV of zero."}, "with_the_guest_on_the_face_of_the_other_material": "No form there counted, so there's no value, though that parting may be the easier one."}, "structure": {"about": "The lowest form at the interface, relaxed in r²SCAN+rVV10, in Å, from the guest outwards. The interface is normal to z.", "cell": [[5.098, 5.557, 0.0], [-10.196, 11.113, 0.0], [0.399, -1.539, 21.963]], "atoms": "P 0.00 0.00 0.00; Ni 1.71 1.31 -0.24; Ni -0.69 2.16 -0.13; Ni -0.91 -1.38 -1.60; Ni 1.63 -0.81 -1.65; Si -1.77 0.79 -1.63; Si 0.79 2.60 -1.82; Si 0.04 -0.23 -3.36; Si -2.64 -2.12 -0.04; Si 2.66 -2.18 -0.11; Si 0.76 -2.96 -1.66; C 0.14 0.46 3.46; Ni -0.89 -3.53 -0.21; C 1.19 -0.51 3.43; C -1.24 0.02 3.46; Si 3.31 0.68 -1.71; Ni -3.62 1.20 -0.25; C 0.46 1.87 3.47; Ni -3.45 -0.77 -1.80; C 0.86 -1.92 3.42; Ni -0.82 1.95 -3.42; C -1.56 -1.39 3.45; Ni 1.75 1.28 -3.42; Si -2.60 3.26 -0.12; C -0.51 -2.37 3.43; C 2.56 -0.07 3.42; C -2.29 0.99 3.48; C -0.59 2.84 3.49; Ni -0.95 4.05 -1.81; C 1.83 2.31 3.45; Si 0.29 4.54 0.14; Si -2.44 -2.04 -3.38; Ni 1.84 -4.26 -0.20; C -1.97 2.40 3.50; C 2.89 1.34 3.43; Si 2.61 -2.03 -3.33; Ni 4.26 -1.47 -1.69; C 1.92 -2.89 3.42; C -2.94 -1.84 3.47; Ni -0.80 -3.56 -3.35; Ni -3.36 1.27 -3.44; C 3.61 -1.04 3.42; C -3.67 0.54 3.50; C -0.84 -3.77 3.42; C 3.29 -2.45 3.43; Ni -0.88 -1.49 -5.07; Ni 1.67 -0.80 -5.04; C -3.99 -0.87 3.50; Si -1.75 0.69 -5.08; Si -4.46 2.48 -1.85; Si -2.52 3.46 -3.42; C -0.27 4.25 3.51; Si 0.02 -5.54 -0.09; Ni 1.75 -4.23 -3.36; Ni 4.39 -3.60 -0.17; C 1.59 -4.30 3.42; C -3.02 3.37 3.51; Si 0.79 2.56 -5.07; C 0.22 -4.75 3.42; Ni -4.87 3.28 0.26; Si 0.80 -2.99 -5.03; Si -5.89 1.21 0.34; Ni -3.46 4.69 -1.72; C 4.99 -0.60 3.42; C -4.72 1.52 3.52; Si 3.36 0.72 -5.03; Si 3.40 -4.84 -1.74; Ni -3.43 -0.81 -5.07; Si 5.21 -0.21 -3.35; Ni 6.02 -1.91 0.34; Si 0.03 5.33 -3.43; C -4.39 2.93 3.51; C -1.32 5.22 3.52; C 4.34 -3.42 3.44; C -2.70 4.78 3.51; Ni 4.32 -3.53 -3.40; Ni -0.90 4.05 -5.10; Si -1.76 6.21 -1.82; Ni 4.21 -1.46 -5.04; Si 0.08 -0.21 -6.72; Ni 1.72 -6.34 -1.72; C 2.65 -5.28 3.44; C 0.10 0.45 6.82; C -0.23 -0.96 6.81; Si 5.96 -2.98 -1.74; C 1.47 0.89 6.82; C -0.96 1.42 6.84; Ni 1.76 1.29 -6.72; Ni -0.79 1.97 -6.74; C -6.09 1.07 3.52; C 6.04 -1.57 3.42; C 0.83 -1.93 6.81; C -1.60 -1.40 6.81; Si -4.31 2.56 -5.10; Ni -5.93 1.97 -3.50; C 4.02 -4.83 3.45; C 2.53 -0.08 6.81; C -2.33 0.98 6.84; C 5.72 -2.98 3.44; C 2.20 -1.49 6.81; C -2.65 -0.43 6.83; Si -4.97 5.47 -0.04; C 1.80 2.30 6.82; C -0.63 2.83 6.85; Si -2.48 -2.08 -6.73; Si 2.62 -2.06 -6.71; Ni -5.97 4.14 -1.87; C -5.45 3.90 3.50; C 0.50 -3.34 6.81; Ni -3.17 6.91 -0.15; C -1.93 -2.81 6.81; C 0.74 3.27 6.84; Ni -3.35 1.28 -6.75; Ni -0.79 -3.58 -6.72; C -3.75 5.75 3.49; Si 3.34 -4.82 -5.05; Ni -3.44 4.75 -5.11; C -0.87 -3.78 6.81; C 3.90 0.36 6.81; C 2.32 -6.69 3.45; C -3.38 1.95 6.84; C 3.25 -2.46 6.81; C -4.03 -0.87 6.84; Si -2.49 3.46 -6.75; C -1.68 3.80 6.85; Si -5.01 5.38 -3.46; Ni 1.75 -4.24 -6.72; C 1.55 -4.31 6.81; C -3.06 3.36 6.85; Si -1.77 6.24 -5.11; Si 3.06 -7.68 0.02; Ni 1.66 -6.33 -5.09; Si 5.90 -2.96 -5.08; C 2.93 -3.87 6.81; Ni -3.34 6.87 -3.43; C 4.95 -0.61 6.81; C 5.07 -5.81 3.48; C -4.76 1.51 6.85; Si 5.16 -0.20 -6.72; C 4.63 -2.02 6.81; C -5.08 0.10 6.85; Ni -0.88 -1.49 -8.37; Ni 1.67 -0.79 -8.37; C 6.77 -3.95 3.48; Si 0.07 5.34 -6.74; C -2.05 7.60 3.50; Si -1.75 0.69 -8.41; C -1.36 5.21 6.85; Si 2.62 -7.59 -3.41; Ni 4.30 -3.56 -6.72; Si 0.81 2.56 -8.41; Ni -5.99 4.09 -5.11; Si 0.81 -2.99 -8.40; C 1.23 -5.72 6.82; C 3.37 -7.66 3.49; Si 3.35 0.72 -8.40; C -4.11 4.33 6.85; Ni -3.43 -0.81 -8.38; Ni -5.90 1.97 -6.75; C 3.98 -4.84 6.82; C -5.81 2.48 6.86; Ni -0.88 4.06 -8.39; C 5.68 -2.99 6.82; Ni 4.21 -1.47 -8.37; C -2.41 6.18 6.85; C -5.49 3.89 6.85; C -3.79 5.74 6.85; C 5.36 -4.40 6.83; Si -4.31 2.57 -8.42; C 2.28 -6.69 6.83; C 3.66 -6.25 6.83; Si -5.04 5.37 -6.75; Si 0.09 -0.23 -10.07; C -7.18 2.04 6.85; C 7.06 -2.55 6.84; Ni -3.35 6.86 -6.75; Ni -3.44 4.76 -8.39; Si 3.34 -4.83 -8.40; Ni -0.80 1.96 -10.06; Ni 1.75 1.30 -10.06; Si -1.32 -0.91 10.29; Si 1.22 1.09 10.29; Si 2.61 -7.63 -6.74; Si -2.46 -2.07 -10.07; Si 2.63 -2.05 -10.07; Si -1.76 6.26 -8.42; Ni 1.66 -6.34 -8.38; Ni -0.51 2.53 10.36; Ni -3.35 1.30 -10.07; Si 5.88 -2.98 -8.42; Ni -0.79 -3.59 -10.06; Ni -0.51 -3.03 10.35; Ni 2.05 -2.33 10.35; Si -2.46 3.49 -10.08; Si 3.78 -0.89 10.28; Si -3.88 1.10 10.29; Ni -3.05 -2.35 10.36; Ni 1.75 -4.24 -10.06; Ni -5.99 4.08 -8.38; Si 1.23 -4.45 10.27; Ni -3.06 3.22 10.36; Si 5.18 -0.21 -10.07; Si -1.33 4.65 10.29; Si 0.09 5.34 -10.07; Ni 4.29 -3.58 -10.07; Ni 4.59 -3.01 10.36; Ni -5.91 1.97 -10.06; Ni -5.61 2.54 10.36; Si -5.02 5.34 -10.07; Ni -3.36 6.87 -10.06; Si 3.76 -6.45 10.28; Si 6.31 -4.45 10.28; Si -7.57 3.50 -10.07; Ni 2.04 -7.89 10.35"}, "run_times": ["r²SCAN+rVV10 stresses of the perfect crystal, for its lattice, in the DFT code (8 atoms): 113 s on 16 vCPUs (AMD EPYC).", "relaxations with the learned potential PET-MAD, which propose the guest's sites, 3 runs (96 to 214 atoms): 72 to 839 s each on 16 vCPUs (AMD EPYC).", "r²SCAN+rVV10 relaxation, 12 runs (96 to 214 atoms): 102 to 2,125 s each on 8 vCPUs (AMD EPYC, AMD EPYC 9755, Intel Xeon 6975P-C, Intel Xeon Platinum 8488C).", "r²SCAN+rVV10 single point, with a search for lower electronic states, in the DFT code, 2 runs (96 atoms): 609 to 674 s each on 8 vCPUs (AMD EPYC, AMD EPYC 9755).", "rev-vdW-DF2 stresses of the perfect crystal, for its lattice, in the DFT code (8 atoms): 86 s on 16 vCPUs (AMD EPYC).", "rev-vdW-DF2 single point, with a search for lower electronic states, in the DFT code, 2 runs (96 atoms): 314 to 327 s each on 8 vCPUs (AMD EPYC).", "RPBE+D4 stresses of the perfect crystal, for its lattice, in the DFT code (8 atoms): 76 s on 16 vCPUs (AMD EPYC).", "RPBE+D4 single point, with a search for lower electronic states, in the DFT code, 2 runs (96 atoms): 195 to 271 s each on 8 vCPUs (AMD EPYC).", "r²SCAN+rVV10 single point, with a search for lower electronic states, in the DFT code, 8 runs (214 atoms): 507 to 1,059 s each on 16 vCPUs (AMD EPYC, AMD EPYC 9755, Intel Xeon 6975P-C).", "rev-vdW-DF2 single point, with a search for lower electronic states, in the DFT code, 2 runs (214 atoms): 30 to 36 s each on one H100.", "rev-vdW-DF2 single point, with a search for lower electronic states, in the DFT code, 2 runs (214 atoms): 20 to 29 s each on one H200.", "RPBE+D4 single point, with a search for lower electronic states, in the DFT code, 2 runs (214 atoms): 31 to 36 s each on one H100.", "RPBE+D4 single point, with a search for lower electronic states, in the DFT code, 2 runs (214 atoms): 21 to 37 s each on one H200.", "r²SCAN+rVV10 relaxation (214 atoms): 27 s on one H200.", "r²SCAN+rVV10 relaxation, 8 runs (214 atoms): 19 to 40 s each on one H100.", "r²SCAN+rVV10 single point, with a search for lower electronic states, in the DFT code (214 atoms): 59 s on one H200.", "r²SCAN+rVV10 single point, with a search for lower electronic states, in the DFT code, 2 runs (214 atoms): 64 to 68 s each on one H100."]}